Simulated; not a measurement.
{"series": "Capture at the (0/-1) level of interstitials in SiGe, ordered as zinc blende (the real alloy is random)", "what_changes": "the atom that is put in", "about": "These values are gathered from the members' own records, and the series may have further members that aren't given here. A pair of members is compared in the methods that have both. The methods disagree on it if two put it in opposite orders, each by more than any stated margin, and it's otherwise too close to tell if one is within that margin. Signs are counted likewise. A percentage is null where the mean size is within the margin. Agreement between methods doesn't show that they're right.", "quantities": [{"quantity": "the level above the valence band, in eV", "methods_and_checks": ["DFT, in supercells of 120 to 224 sites, with the screened hybrid HSE06, r²SCAN with 1/ε∞ of exact exchange (DD-r²SCAN), the middle-range hybrid HISS and plain r²SCAN. Each has its own band edges and its own curves, along the line between the two charges' minima. A small v is a vacancy. HSE06's levels passed their lab check, missing 55 measured ones, mostly in Si, Ge and GaN, by 0.13 eV on average (10% of the gap), while HISS's and r²SCAN's failed it. HSE06's differences within a host missed by 0.14 eV, nearly their own mean size, its only three in oxides were about 0.4 eV too shallow, and no gate oxide or silicon nitride was checked."], "members": [{"member": "H_i", "note": "0 is never the stable charge.", "HSE06": 0.18, "DD-r²SCAN": 0.19, "HISS": 0.36, "r²SCAN": 0.04}, {"member": "C_i", "note": "Its own record has further notes.", "HSE06": 0.86, "DD-r²SCAN": 0.78, "HISS": 1.06, "r²SCAN": 0.6}], "agreement": {"margin": 0.03, "all methods": {"on_each_member's_sign": {"agree": 2, "disagree": 0}, "on_each_pair's_order": {"agree": 1, "disagree": 0}}, "DD-r²SCAN against HSE06": {"on_each_member's_sign": {"agree": 2, "disagree": 0}, "on_each_pair's_order": {"agree": 1, "disagree": 0}, "mean_difference": -0.035, "mean_absolute_difference_as_percent_of_the_mean_size": 8.7, "mean_absolute_difference_in_changes_between_members_as_percent_of_their_mean_size": 13.2}, "HISS against HSE06": {"on_each_member's_sign": {"agree": 2, "disagree": 0}, "on_each_pair's_order": {"agree": 1, "disagree": 0}, "mean_difference": 0.19, "mean_absolute_difference_as_percent_of_the_mean_size": 36.5, "mean_absolute_difference_in_changes_between_members_as_percent_of_their_mean_size": 2.9}, "r²SCAN against HSE06": {"on_each_member's_sign": {"agree": 2, "disagree": 0}, "on_each_pair's_order": {"agree": 1, "disagree": 0}, "mean_difference": -0.2, "mean_absolute_difference_as_percent_of_the_mean_size": 38.5, "mean_absolute_difference_in_changes_between_members_as_percent_of_their_mean_size": 17.6}}}, {"quantity": "the mean of the two charges' relaxation energies, in eV", "methods_and_checks": ["DFT, in supercells of 120 to 224 sites, with the screened hybrid HSE06, r²SCAN with 1/ε∞ of exact exchange (DD-r²SCAN), the middle-range hybrid HISS and plain r²SCAN. Each has its own band edges and its own curves, along the line between the two charges' minima. A small v is a vacancy. These missed their lab check: 20 in HSE06, mostly in GaN, were too large by 0.17 eV on average (53% of their mean), as an offset and not a factor, though changes within a host were good to 28%."], "members": [{"member": "H_i", "note": "0 is never the stable charge. r²SCAN's rests on an extended curve.", "HSE06": 0.12, "DD-r²SCAN": 0.11, "HISS": 0.22, "r²SCAN": 0.06}, {"member": "C_i", "note": "Its own record has further notes.", "HSE06": 0.11, "DD-r²SCAN": 0.11, "HISS": 0.11, "r²SCAN": 0.1}], "agreement": {"margin": 0.03, "all methods": {"on_each_member's_sign": {"agree": 2, "disagree": 0}, "on_each_pair's_order": {"agree": 0, "disagree": 1}}, "DD-r²SCAN against HSE06": {"on_each_member's_sign": {"agree": 2, "disagree": 0}, "on_each_pair's_order": {"agree": 0, "disagree": 0, "too_close_to_tell": 1}, "mean_difference": -0.005, "mean_absolute_difference_as_percent_of_the_mean_size": 4.3, "mean_absolute_difference_in_changes_between_members_as_percent_of_their_mean_size": null}, "HISS against HSE06": {"on_each_member's_sign": {"agree": 2, "disagree": 0}, "on_each_pair's_order": {"agree": 0, "disagree": 0, "too_close_to_tell": 1}, "mean_difference": 0.05, "mean_absolute_difference_as_percent_of_the_mean_size": 43.5, "mean_absolute_difference_in_changes_between_members_as_percent_of_their_mean_size": null}, "r²SCAN against HSE06": {"on_each_member's_sign": {"agree": 2, "disagree": 0}, "on_each_pair's_order": {"agree": 0, "disagree": 0, "too_close_to_tell": 1}, "mean_difference": -0.035, "mean_absolute_difference_as_percent_of_the_mean_size": 30.4, "mean_absolute_difference_in_changes_between_members_as_percent_of_their_mean_size": null}}}, {"quantity": "the classical barrier to capturing a hole, in eV, where the level is in the gap and the curves give one under 2.5", "methods_and_checks": ["DFT, in supercells of 120 to 224 sites, with the screened hybrid HSE06, r²SCAN with 1/ε∞ of exact exchange (DD-r²SCAN), the middle-range hybrid HISS and plain r²SCAN. Each has its own band edges and its own curves, along the line between the two charges' minima. A small v is a vacancy. These missed their lab check: half of 16 in HSE06 were 0.12 to 2.3 eV where the measured activation energy is under 0.09, so a high one doesn't show that the real capture is slow."], "members": [{"member": "H_i", "note": "0 is never the stable charge. HSE06's, DD-r²SCAN's and r²SCAN's rest on an extended curve.", "HSE06": 0.02, "DD-r²SCAN": 0.03, "r²SCAN": 0.0}, {"member": "C_i", "note": "Its own record has further notes. HSE06's, DD-r²SCAN's and r²SCAN's rest on an extended curve."}]}]}